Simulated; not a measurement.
{"formula": "LaPd4Ga8", "space_group": "I4/mmm", "property": "plasma frequency and Fermi velocity", "method": {"name": "r²SCAN", "program": "The DFT code and BoltzTraP2 26.3.1", "known_error": "In our tests on 28 metals, its plasma frequencies missed the measured ones by 13% in the median and were mostly too high, most of all in the magnets Fe and FeSn, at 1.7 and 2.6 times the measured."}, "notes": ["BoltzTraP2 interpolated the bands from 236 irreducible k-points. The sums over the Fermi surface are at 300 K, without spin–orbit coupling. The plasma frequency is Drude's, unscreened. All electrons are taken to have one mean free path λ, which isn't calculated. Correlations that make electrons heavier are left out."], "structure": {"cell": {"a": 8.883, "c": 5.514}, "sites": [["La", "2a", 0, 0, 0], ["Pd", "8f", 0.25, 0.25, 0.25], ["Ga", "8i", 0.3517, 0, 0], ["Ga", "8j", 0.276, 0.5, 0]], "relaxed_in": "r²SCAN", "starting_structure": "a calculated one from the Alexandria database"}, "values": {"plasma_frequency_eV": 4.46, "rms_fermi_velocity_1e5_m_per_s": 6.61, "resistivity_times_mean_free_path_1e-16_ohm_m2": 17.3, "lowest_plasma_frequency_eV": 3.73, "highest_plasma_frequency_eV": 4.78, "resistivity_times_mean_free_path_along_best_axis_1e-16_ohm_m2": 15.3, "resistivity_times_mean_free_path_along_worst_axis_1e-16_ohm_m2": 23.4}, "ground_state": {"method": "r²SCAN", "program": "dft", "energy_above_hull_meV_per_atom": 80, "magnetic_order": "none"}, "notes_on_the_results": {"notes": ["The plasma frequency is 4.78 eV in the ab plane and 3.73 along c, with a root mean square of 4.46. On their own k-mesh, these sums have 0.29 states per eV and atom at the Fermi level.", "The resistivity times λ is 15.3 × 10⁻¹⁶ Ω m² in the ab plane and 23.4 along c, with a harmonic mean of 17.3."]}, "run_times": {"this_property": ["r²SCAN single point with band energies (13 atoms, 256 k-points, bands at 46 k-points): 25 s on 4 vCPUs (Intel Xeon).", "r²SCAN single point with band energies, 4 runs (13 atoms, 256 k-points): from 12 s (bands at 120 k-points) to 45 s (bands at 236 k-points) on 16 vCPUs, summing to 1.7 min.", "BoltzTraP2, band interpolation and Boltzmann transport, 3 runs (13 atoms, 6 bands): from 7 s (46 irreducible k-points) to 12 s (236 irreducible k-points) on 4 vCPUs (AMD EPYC), summing to 30 s.", "Together these used 31 vCPU-minutes."]}}